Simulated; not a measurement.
{"property": "core-level binding energies and their shifts (XPS)", "surface": "bare AlN(10-10)", "species": "NF3 (nitrogen trifluoride), after a reaction on the surface. It is split into N (bonded to the surface's N) and 3 × F (bonded to the surface's Al). Within the adsorbate 3 F–N bonds opened. Within the slab 2 Al–N bonds opened and 1 Al–N bond formed.", "structure_from": "r²SCAN+rVV10 in our DFT code relaxed it, after a search with a learned potential. That search was for the whole adsorbate and met this product on the way, so other products may lie lower, and the barrier to it wasn't calculated. In that functional it lies at -10.72 eV from the clean slab and the free adsorbate.", "series": ["Core levels of the products of the adsorption of fluorinating gases on bare AlN(10-10), changing the gas", "Core levels of the products of the adsorption of the compounds MF3 on bare AlN(10-10), changing the central atom M", "Core levels of the products of the adsorption of NF3 on the bare nonpolar faces of hexagonal semiconductors, changing the compound"], "slab": "The slab was cut from the bulk crystal, with 4 bilayers and a bare, relaxed back. The lowest 2 are held. Here its cell has 48 Al, 49 N and 3 F in all, on 0.93 nm², which makes 1.08 of the added species per nm².", "definition": "A binding energy is the energy that takes one electron out of that atom's core shell, with the other electrons relaxed and the nuclei held, as in the main line of an X-ray photoelectron spectrum (XPS). It counts from the clean face's vacuum level, with the substrate's own lines held where they are on the clean face, as spectra are aligned in practice. A measured spectrum counts from the sample's Fermi level, and so lies several eV lower, so it's the distances between the lines here, the substrate's included, that compare with one. A shift is this line less the other, so that a positive one is a higher binding energy. Its initial-state part is the change in the depth of the shell's Kohn–Sham level without a hole, and its final-state part is the rest, which is negative where the hole is better screened. Satellites, multiplets and vibrations are left out.", "method": "Plane-wave PAW DFT in VASP 6.6.1, in r²SCAN, HSE06 and PBEsol, all on that one structure, with a cutoff of 450 eV, real-space projectors, Gaussian smearing of 0.05 eV, the Γ point, and the Coulomb kernel cut off across the vacuum. The PAW files are Al_GW, N_GW and F. Each energy is the difference of two self-consistent total energies, with and without the hole (ΔSCF). The hole is spherical and has no spin, and the rest of the core is frozen. The runs have no spin. The electron leaves the slab. Our own classical correction turns the thin slab, with a hole in every cell, into a thick solid with one hole. It treats the hole as a charge in a layered dielectric (after Komsa and Pasquarello, Phys. Rev. Lett. 110, 095505, 2013), whose permittivity is the slab's own answer to a field in r²SCAN. With a hole the bands' fillings are held, with few or no empty bands, so VASP's warnings of too few bands and of their order are expected. The energy is minimised until a step gains under 3 meV, or for at most 16 steps (twice, if those still gain over 30), in PBEsol from the ground state's orbitals, and then in each other functional from the last one's. That aims at the state which grows out of the ground state, though where the hole pulls an empty level down, electrons can drift into it. Charges are Bader's, from critic2, and count the hole's own. They're only a rough guide to a shift, since a hole makes its atom's basin swell, and the border between two atoms of one element moves easily. So a species' gain of Bader electrons overstates what the hole draws from the slab, most of all where its atom is bonded to the surface. A bond here is a distance within about 0.4 Å of the sum of two covalent radii.", "scale": "The calculation gives only differences, so each functional is made to match one measured line of each element, which no shift depends on: F 1s at 694.31 eV in HF gas (as given by Beach, 1985); N 1s at 405.52 eV in NH3 gas (as given by Jana and Herbert, 2023); Al 2p3/2 at 72.7 eV from the Fermi level in aluminium (as given by Preobrajenski et al., 2021), with HSE06 made to match r²SCAN on AlCl3 gas instead. ", "known_errors": "Our lab check was on OH, water and small molecules on oxides, half of them on TiO₂. r²SCAN missed 14 measured shifts between two lines of one element in one sample by 0.30 eV on average, or 11% of their mean size (HSE06 by 0.31 eV and PBEsol by 0.29 eV), and by 1.1 at most, and had the right sign in 14 of the 14 of 0.2 eV or more. It missed 4 distances between lines of unlike elements by 0.34 eV on average, or 0.16% (HSE06 by 0.26 eV and PBEsol by 0.53 eV), and by 0.5 at most. That met our own marks. It had no case like this one, with such a species on this sort of substrate, so these values' errors may be larger. The scale of Al is set in a metallic crystal, and carries over to other materials less well. On such scales r²SCAN's binding energies of gases were off from measurements by -0.1 to +0.1 eV for Sn, -1.2 to -0.3 eV for Ti, -1.1 to -0.3 eV for Cr, +0.3 to +0.4 eV for Fe and +0.2 to +0.9 eV for Co (at most 0.3%), and no other element was tested. A distance between such a line and another element's has that error too, and shifts between like compounds should be surer. On the molecules by which we chose the PAW files, r²SCAN's shifts differed on average from those of all-electron PySCF, whose whole core relaxes, by 0.03 eV for F (3%; 8 molecules; 0.01 eV in the final-state part alone), 0.04 eV for N (1%; 8 molecules; 0.02 eV in the final-state part alone) and 0.15 eV for Al (6%; 6 molecules; 0.09 eV in the final-state part alone). In tests on a few insulators and semiconductors, a line moved by 0.03 eV on average and 0.16 at most with the holes twice as far apart, at the same coverage (21 holes, in PBEsol); by 0.03 eV on average and 0.10 at most with a thicker slab (9 holes, in PBEsol); by 0.01 eV on average and 0.08 at most with a finer k-mesh (15 holes, in PBEsol); by 0.03 eV on average and 0.13 at most with a cutoff of 600 eV and exact projectors (9 holes, in r²SCAN). Between our thin slabs of one compound, the distance of the substrate's own lines from each other varies by up to about 0.4 eV (0.7 in SrTiO₃). No shift of a surface species from a free molecule was checked against measurements, and such a one also has the error of the face's vacuum level. The lines are for this coverage, and include the field of the species in the other cells. In three PBEsol tests outside metals, a quarter of the coverage moved a line by 0.14 to 0.37 eV, or 14 to 27% of the species' change to the vacuum level. A line also depends on its structure: bonds 0.02 Å shorter moved one molecule's Hf 4f by 0.22 eV.", "substrate": {"about": "Its own lines are of a hole on one atom near the clean slab's middle, which is only 4 Å under its outermost atoms, moved by their initial-state shifts to the mean of that element's atoms there.", "binding_energy_eV": {"Al 2p3/2": {"r²SCAN": 77.53, "HSE06": 77.4, "PBEsol": 77.48}, "N 1s": {"r²SCAN": 401.11, "HSE06": 401.12, "PBEsol": 401.35}}, "electronic_permittivity_in_the_slab's_middle_in_r²SCAN": 4.3, "change_of_the_vacuum_level_from_the_clean_face's_in_r²SCAN_eV": 1.75}, "lines": [{"line": "F 1s", "atom": "F1", "which_is": "F, bonded to Al of the surface", "atoms_like_it_with_itself": 1, "bond_lengths_ang": {"surface Al": [1.66]}, "height_over_the_clean_face's_outermost_heavy_atom_ang": 1.7, "binding_energy_eV": {"r²SCAN": 688.4, "HSE06": 688.25, "PBEsol": 688.47}, "shifts": [{"from": "free NF3's F bonded to N", "eV": {"r²SCAN": -6.4, "HSE06": -6.6, "PBEsol": -6.3}, "initial-state_part_in_r²SCAN_eV": -5.28, "final-state_part_in_r²SCAN_eV": -1.12}], "in_r²SCAN": {"bader_charge_without_and_with_the_hole_e": [-0.87, -0.01], "species'_gain_of_bader_electrons_with_the_hole": 0.12, "correction_for_the_hole's_images_already_included_eV": 3.57}}, {"line": "F 1s", "atom": "F2", "which_is": "F, bonded to Al of the surface", "atoms_like_it_with_itself": 2, "bond_lengths_ang": {"surface Al": [1.67]}, "height_over_the_clean_face's_outermost_heavy_atom_ang": 1.7, "binding_energy_eV": {"r²SCAN": 688.98, "HSE06": 688.85, "PBEsol": 689.02}, "shifts": [{"from": "free NF3's F bonded to N", "eV": {"r²SCAN": -5.82, "HSE06": -6.0, "PBEsol": -5.75}, "initial-state_part_in_r²SCAN_eV": -4.7, "final-state_part_in_r²SCAN_eV": -1.12}], "in_r²SCAN": {"bader_charge_without_and_with_the_hole_e": [-0.86, -0.01], "species'_gain_of_bader_electrons_with_the_hole": 0.15, "range_of_the_like_atoms'_initial-state_shifts_from_this_one_eV": [0.0, 0.42], "correction_for_the_hole's_images_already_included_eV": 3.54}}, {"line": "N 1s", "atom": "N3", "which_is": "N, bonded to N of the surface", "atoms_like_it_with_itself": 1, "bond_lengths_ang": {"surface N": [1.1]}, "height_over_the_clean_face's_outermost_heavy_atom_ang": 1.7, "binding_energy_eV": {"r²SCAN": null, "HSE06": null, "PBEsol": null}}, {"line": "Al 2p3/2", "atom": "Al4", "which_is": "surface Al bonded to 3 N, and to F of the species", "atoms_like_it_with_itself": 1, "bond_lengths_ang": {"N": [1.8, 1.94, 1.98], "species F": [1.66]}, "height_over_the_clean_face's_outermost_heavy_atom_ang": 0.2, "binding_energy_eV": {"r²SCAN": 77.31, "HSE06": 77.2, "PBEsol": 77.27}, "shifts": [{"from": "the substrate's own line", "eV": {"r²SCAN": -0.23, "HSE06": -0.2, "PBEsol": -0.21}, "initial-state_part_in_r²SCAN_eV": -0.69, "final-state_part_in_r²SCAN_eV": 0.46}], "in_r²SCAN": {"bader_charge_without_and_with_the_hole_e": [2.43, 2.78], "correction_for_the_hole's_images_already_included_eV": 3.28}}, {"line": "Al 2p3/2", "atom": "Al5", "which_is": "surface Al bonded to 3 N, and to F of the species", "atoms_like_it_with_itself": 2, "bond_lengths_ang": {"N": [1.86, 1.92, 1.95], "species F": [1.67]}, "height_over_the_clean_face's_outermost_heavy_atom_ang": 0.1, "binding_energy_eV": {"r²SCAN": 78.17, "HSE06": 78.08, "PBEsol": 78.08}, "shifts": [{"from": "the substrate's own line", "eV": {"r²SCAN": 0.64, "HSE06": 0.68, "PBEsol": 0.6}, "initial-state_part_in_r²SCAN_eV": 0.13, "final-state_part_in_r²SCAN_eV": 0.51}], "in_r²SCAN": {"bader_charge_without_and_with_the_hole_e": [2.44, 2.79], "correction_for_the_hole's_images_already_included_eV": 3.28}}, {"line": "N 1s", "atom": "N6", "which_is": "surface N bonded to Al, and to N of the species", "atoms_like_it_with_itself": 1, "bond_lengths_ang": {"Al": [2.23], "species N": [1.1]}, "height_over_the_clean_face's_outermost_heavy_atom_ang": 0.7, "binding_energy_eV": {"r²SCAN": null, "HSE06": null, "PBEsol": null}}, {"line": "Al 2p3/2", "atom": "Al7", "which_is": "surface Al bonded to 3 N", "atoms_like_it_with_itself": 1, "bond_lengths_ang": {"N": [1.76, 1.83, 1.86]}, "height_over_the_clean_face's_outermost_heavy_atom_ang": -0.9, "binding_energy_eV": {"r²SCAN": 78.23, "HSE06": 78.18, "PBEsol": 78.16}, "shifts": [{"from": "the substrate's own line", "eV": {"r²SCAN": 0.7, "HSE06": 0.78, "PBEsol": 0.68}, "initial-state_part_in_r²SCAN_eV": 0.55, "final-state_part_in_r²SCAN_eV": 0.15}], "in_r²SCAN": {"bader_charge_without_and_with_the_hole_e": [2.35, 2.53], "correction_for_the_hole's_images_already_included_eV": 3.16}}, {"line": "N 1s", "atom": "N8", "which_is": "surface N bonded to 4 Al", "atoms_like_it_with_itself": 1, "bond_lengths_ang": {"Al": [1.86, 1.86, 1.87, 1.9]}, "height_over_the_clean_face's_outermost_heavy_atom_ang": -0.1, "binding_energy_eV": {"r²SCAN": 400.74, "HSE06": 400.75, "PBEsol": 401.02}, "shifts": [{"from": "the substrate's own line", "eV": {"r²SCAN": -0.37, "HSE06": -0.37, "PBEsol": -0.34}, "initial-state_part_in_r²SCAN_eV": -0.71, "final-state_part_in_r²SCAN_eV": 0.34}], "in_r²SCAN": {"bader_charge_without_and_with_the_hole_e": [-2.39, -1.75], "correction_for_the_hole's_images_already_included_eV": 3.24}}], "agreement_of_the_functionals": {"shifts_whose_sign_they_agree_on": 6, "shifts_whose_sign_they_disagree_on": 0, "their_mean_span": "0.13 eV, or 6% of the shifts' mean size"}, "clean_face's_top_atoms'_binding_energies_in_r²SCAN_eV": ["N bonded to 3 Al, 0.0 Å deep: 400.17", "Al bonded to 3 N, 0.2 Å deep: 78.31", "Al bonded to 4 N, 0.8 Å deep: 77.14", "N bonded to 4 Al, 0.8 Å deep: 401.69"], "structure": {"about": "In Å, with z along the outward normal. The atoms with lines are numbered, and the rest of the species and the slab's nearest atoms follow.", "cell_ang": [[10.556, 0.0, 0.0], [-4.685, 8.773, 0.0], [0.0, 0.0, 21.0]], "atoms": ["F1 0.00 0.00 0.00", "F2 -3.17 -1.34 -0.02", "N3 -1.69 -3.49 0.04", "Al4 -0.36 0.54 -1.53", "Al5 -3.20 -0.80 -1.59", "N6 -1.92 -3.61 -1.03", "Al7 -0.37 -2.21 -2.62", "N8 -4.06 0.83 -1.82", "F -0.51 -5.77 0.05", "Al -0.25 -6.29 -1.50", "N 1.14 -2.34 -1.72", "N -1.21 2.11 -1.73", "N -1.49 -0.77 -2.48", "N -0.29 -2.98 -4.31", "Al -5.68 0.35 -2.60", "Al -2.74 1.89 -2.60", "N 1.30 0.65 -2.51", "N -4.15 -2.22 -2.54", "Al -3.49 -3.94 -2.58", "N 0.92 -5.25 -2.53", "N -1.81 -6.69 -2.51", "Al 2.21 -1.01 -2.42", "Al 0.85 -1.73 -5.22", "Al -1.72 -0.26 -4.33", "Al -0.13 3.33 -2.46", "Al 1.95 -3.90 -1.87", "N -4.34 -5.21 -1.68", "N -5.35 -0.08 -4.40", "N -2.59 1.40 -4.41", "Al -3.51 -6.78 -1.85", "Al -5.86 -2.38 -1.85", "N -6.69 -0.84 -1.70", "Al 0.61 -4.68 -4.31"]}, "run_times": ["the ground state of a slab in VASP, in PBEsol and then r²SCAN and then HSE06, with its answer to a field (100 atoms): 474 s on 16 vCPUs (AMD EPYC).", "a core hole of a slab in VASP, in PBEsol and then r²SCAN and then HSE06, 8 runs (100 atoms): 317 to 633 s each on 16 vCPUs (AMD EPYC, Intel Xeon)."]}